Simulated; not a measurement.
{"formula": "LaMo6Se8", "space_group": "R-3", "property": "plasma frequency and Fermi velocity", "method": {"name": "r²SCAN", "program": "The DFT code and BoltzTraP2 26.3.1", "known_error": "In our tests on 28 metals, its plasma frequencies missed the measured ones by 13% in the median and were mostly too high, most of all in the magnets Fe and FeSn, at 1.7 and 2.6 times the measured."}, "notes": ["BoltzTraP2 interpolated the bands from 342 irreducible k-points. The sums over the Fermi surface are at 300 K, without spin–orbit coupling. The plasma frequency is Drude's, unscreened. All electrons are taken to have one mean free path λ, which isn't calculated. Correlations that make electrons heavier are left out.", "These are the figures of the magnetic order that is given, and can change much with that order."], "caution": "The crystal's structure or ground state is in some doubt; see the notes after the results.", "values": {"plasma_frequency_eV": 0.94, "rms_fermi_velocity_1e5_m_per_s": 1.16, "resistivity_times_mean_free_path_1e-16_ohm_m2": 72.4, "lowest_plasma_frequency_eV": 0.8, "highest_plasma_frequency_eV": 1.18, "resistivity_times_mean_free_path_along_best_axis_1e-16_ohm_m2": 49.6, "resistivity_times_mean_free_path_along_worst_axis_1e-16_ohm_m2": 94.0, "spin_polarisation_of_current_percent": -21}, "structure": {"cell": {"a": 9.575, "c": 12.071}, "sites": [["La", "3a", 0, 0, 0], ["Mo", "18f", 0.0149, 0.1671, 0.4086], ["Se", "6c", 0, 0, 0.2431], ["Se", "18f", 0.0001, 0.6285, 0.7491]], "relaxed_in": "r²SCAN", "starting_structure": "a calculated one from the Materials Project"}, "ground_state": {"method": "r²SCAN", "program": "dft", "energy_above_hull_meV_per_atom": 0, "magnetic_order": "ferromagnetic", "kind_of_order_is_decided_in_this_method": false}, "notes_on_the_results": {"notes": ["The plasma frequency is 0.80 eV in the ab plane and 1.18 along c, with a root mean square of 0.94.", "The resistivity times λ is 94.0 × 10⁻¹⁶ Ω m² in the ab plane and 49.6 along c, with a harmonic mean of 72.4.", "The mean plasma frequency is 0.59 eV for the majority spin and 0.73 eV for the minority spin, which add in squares. In these sums the two spins have 0.23 and 0.31 states per eV and atom, with root-mean-square velocities of 1.11 and 1.19 × 10⁵ m/s. With one relaxation time, the current's spin polarisation is 21%, in favour of the minority spin.", "The remaining notes are on the crystal's structure and ground state.", "The magnetic order is undecided, since the lowest states are too close to rank with confidence. DFT often gives a metal weak moments that the real one lacks, so this one's may not be real.", "The ground state's Fermi level lies about 0.2 eV below a gap of about 0.9 eV, with 1 hole between them for every 15 atoms."]}, "run_times": {"this_property": ["r²SCAN single point with band energies, 5 runs (15 atoms, 320 k-points, spin-polarised): from 32 s (bands at 46 k-points) to 87 s (bands at 342 k-points) on 16 vCPUs (AMD EPYC), summing to 4.8 min.", "BoltzTraP2, band interpolation and Boltzmann transport, 3 runs (15 atoms, 6 bands): from 2 s (46 irreducible k-points) to 3 s (120 irreducible k-points) on 4 vCPUs (AMD EPYC), summing to 7 s.", "Together these used 77 vCPU-minutes."]}}